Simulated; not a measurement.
{"formula": "BaTi(BO3)2", "space_group": "R-3", "property": "point defect", "of": {"defect": "interstitial H"}, "method": {"name": "r²SCAN supercell at one k-point, searched from several starting structures in PBEsol, corrected for its size, and set against HSE06's band edges", "program": "VASP 6.6.1, with our DFT code for the band edges and the permittivity, and pydefect 0.10.1 for the correction"}, "notes": ["Charges from +1 to −1 were calculated, in a supercell of 80 atoms whose images lie 10.1 Å apart. There, at one mean-value k-point, away from Γ, VASP relaxed ten defect structures with PBEsol, and then, with r²SCAN, the best at each charge that the defect held. A relaxation stops, often at its first step in the second functional, once it is predicted to gain under 4 meV more in the first or 8 meV in the second, and that gain is counted. One that runs out of steps may have up to 50 meV left. The size correction (after Kumagai and Oba) uses a static permittivity of 15.0 to 17.6 by axis.", "The remaining notes are on the crystal's structure and ground state.", "The gap in r²SCAN is typically 20 to 30% too narrow, by our tests."], "caution": "Some of these results are doubtful; see the notes after them.", "values": {"host_band_gap_eV": 4.24, "stable_charges": [1, 0, -1], "transition_levels": [{"charges": "+1/0", "above_valence_band_eV": 3.24, "below_conduction_band_eV": 1.0, "kind": "electron localised at the defect"}, {"charges": "0/-1", "above_valence_band_eV": null, "below_conduction_band_eV": null}], "formation_energy_with_fermi_level_at_valence_band_top_eV": {"+1": -1.78, "0": 1.46, "-1": 4.92}, "formation_energy_with_fermi_level_in_mid_gap_eV": 0.34, "growth_for_these_energies": {"favours_the_defect": "most", "chemical_potentials_from_elements_at_0_K_eV": {"H": -0.71}, "in_equilibrium_with": ["H₂ gas at 1000 K and 1 bar"]}, "unpaired_electrons": {"+1": 0, "0": 1, "-1": 0}, "capture_of_a_carrier": {"charge_before": 0, "captures": "hole", "zero_phonon_line_eV": 3.24, "relaxation_energy_eV": 1.02, "mean_phonon_energy_meV": 100, "huang_rhys_factor": null, "classical_barrier_to_nonradiative_capture_eV": 1.21, "emission_peak_if_radiative_eV": 2.22, "emission_width_at_300_K_eV": 0.77}}, "structure": {"cell": {"a": 5.039, "c": 16.418}, "sites": [["Ba", "3a", 0, 0, 0], ["Ti", "3b", 0, 0, 0.5], ["B", "6c", 0, 0, 0.2339], ["O", "18f", 0.0239, 0.4671, 0.9035]], "relaxed_in": "r²SCAN", "starting_structure": "a measured one from the Crystallography Open Database"}, "ground_state": {"method": "r²SCAN", "program": "our DFT code", "energy_above_hull_meV_per_atom": 0, "magnetic_order": "none"}, "notes_on_the_results": {"notes": ["The perfect crystal gains by a distortion that a defect or a carrier set off in another calculation, so it is probably unstable at 0 K, and these numbers are for the undistorted form.", "Aligned by the mean electrostatic potential, HSE06's valence-band top lies 0.79 eV below r²SCAN's, and its conduction-band bottom 0.56 eV above r²SCAN's, whose gap is 2.89 eV with the supercell's settings. Unless it is said below, a deep level stays put while those edges move, so its depth changes by that edge's shift.", "At the level (+1/0) the electron is localised on a single Ti (one with 6 O neighbours). Its energy is taken from the orbital that it fills, in the distorted cell with that orbital empty, since r²SCAN would spread it out, and moves with the conduction-band bottom from r²SCAN to HSE06. The level (0/−1) isn't settled, since if the localised electron comes out too deep, it comes out too near the conduction band. The crossing (+1/−1) doesn't depend on that, and lies 3.35 eV above the valence-band top.", "At a charge of +1, it has 1 O at 1.06 Å. At a charge of −1, it has 1 B at 1.20 Å. At a charge of 0 the defect has the localised electron. 87% of its orbital is on one Ti. The Ti's 6 bonds to O, of 1.86 to 2.21 Å, change by between −0.04 and +0.13 Å.", "At a charge of 0 the defect can capture a hole from the valence-band top, which frees 3.24 eV. The atoms then move, by 3.1 amu^½ Å in mass-weighted distance, and give 1.02 eV to phonons, so the emission peaks at 2.22 eV. Of that relaxation, 0.40 eV is the correction for the cell's size, mostly for the ions' polarisation beyond it. The motion and its forces are only those within the cell. By the forces that set off that motion, the phonons' mean energy is 100 meV, and so the Huang–Rhys factor is 10. That makes the band 0.75 eV wide at half its height in the cold, and 0.77 eV at 300 K. The two states' parabolas cross 1.2 eV up, which is the classical barrier to capture without light. Any error in HSE06's gap passes into these energies. Stiff modes rule the phonons' mean energy, and far softer ones the atoms' motion, so that Huang–Rhys factor can't be trusted. The hole is taken from its band's edge, though by this method it first traps itself in this crystal, by 0.59 eV, which would lower the zero-phonon line by as much. In our tests in GaN, this method's emission peaks were 0.15 to 0.9 eV too low.", "By this method an electron also traps itself in the perfect crystal, by 0.65 eV, so no more than the rest of its depth binds it to the defect.", "These numbers aren't settled, and are only for information. Counted from the valence-band top, the runs put the level (0/−1) at 3.46 eV.", "H₂ is taken as no richer than at 1000 K and 1 bar, and all else is at 0 K. Steam and hydrogen's other gaseous compounds are counted only as solids at 0 K, so in a crystal that hydrogen reduces easily the true formation energy is higher. With the Fermi level less than 1.78 eV above the valence-band top its energy is below zero, so it would form until it had pushed the Fermi level back.", "The charge 0 is stable by only 0.11 eV, which is within this method's error, so it may not be stable at all. Only its likeliest places were calculated, so a lower one may have been missed. Only the nearest neighbours are listed, so longer bonds may be left out. In such a compound of Ti, HSE06's gap may be too wide as well as too narrow, and the levels' depths err with it. The edges' error also passes into the formation energies of charged states, and of those with a shallow or localised carrier."], "on_the_method": {"known_error": "This sort of defect wasn't checked systematically, but donors' levels deeper than 0.1 eV were 0.4 eV from measured ones on average, and anion vacancies' 0.6 eV; formation energies were 0.5 eV off for Schottky and Frenkel pairs, nearly all in halides, and a like calculation of neutral oxygen vacancies was 0.8 eV off."}}, "run_times": {"this_property": ["Our DFT code, r²SCAN single point (10 atoms, 81 k-points): 4 s on 4 vCPUs (Intel Xeon 6975P-C).", "Our DFT code, HSE06 single point with band energies (10 atoms, 81 k-points, bands at 1 k-point): 4.9 min on 16 vCPUs (AMD EPYC).", "Our DFT code, r²SCAN single point with band energies (10 atoms, 196 k-points, bands at 4 k-points): 7 s on 4 vCPUs (AMD EPYC).", "Our DFT code, r²SCAN DFPT Γ-point phonons, permittivity and Born charges with their ground state (10 atoms, 162 k-points, further k-points of its own for the field's response): 4 s on one H100 GPU.", "pydefect, finite-size charge corrections, 16 runs: 2 to 3 s each on 4 vCPUs (AMD EPYC), summing to 38 s.", "Its runs, timed or not, include those on the perfect crystal, and any on an element, but not those behind its hull of competing phases."]}}